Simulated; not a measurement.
{"material": "amorphous Ga₀.₆Ti₀.₄O₁.₇ on GaN", "family": "amorphous insulators on GaN and silicon carbide", "design": {"channel": "GaN", "host": "Ga", "guest": "Ti", "share": 0.4, "nitrogen": 0}, "what": "one cell of amorphous Ga₀.₆Ti₀.₄O₁.₇", "formula": "Ga26Ti17O73", "method": "Quenched from the melt with the learned potential PET-MAD, which also gave the vibrations, and relaxed with its cell in r²SCAN (our DFT code). The gap with vibrations is from one snapshot, so its difference from the gap at rest is noisy. A gap is at Γ. It passes over one filled level for every 20 anions, and up to as many empty ones that are spread over fewer than ten atoms. The optical permittivity is from r²SCAN in VASP.", "check_against_measurements": {"summary": "Barriers for holes were compared with 18 photoemission values from three groups, mostly of simple oxides on GaN. A change of insulator within one group's values was 0.63 eV off, against 1.03 eV for predicting no change, but among the metal oxides alone it was hardly better than predicting no change. Barriers for electrons failed the same check (1.6 eV off, no better than no change), and oxynitrides, the interface's own dipole and the other properties are unchecked.", "properties": {"barrier for holes": {"bar": "missed, with an error in a change of 0.63 eV, where 0.5 was allowed and predicting no change gives 1.03", "least_change_taken_as_resolved": "0.65 eV"}}, "failed": {"barrier for electrons": "an error in a change of 1.63 eV, against a bar of 0.50 and 1.60 for predicting no change"}}, "known_limit": "Against 12 measured cases on GaN and SiC, ten of this method's conduction edges were within about 0.8 eV, as often high as low. MgO's was about 3 eV too low, and that of an oxide of Al and Ti 1.5 eV too high. So a change in the barrier for electrons between insulators was no better than predicting none.", "caveats": ["By our own rule, a cell is partly crystallised if its cations' strongest Bragg peak is over half a perfect crystal's. Glassy ones have 0.15 to 0.4 of it, and some lie between.", "The hybrid's gaps of these glasses can miss those of real films by about 2 eV either way. Silica's is 9.9 eV against a measured 8.9 (Afanas'ev and Stesmans, 2000), and MgO's barriers on GaN are 2.3 eV for holes and 0.1 for electrons, against a measured 1.2 and 2.8 (Supardan and colleagues, 2019)."], "quench_ps": 14.4, "partly_crystallised": false, "density_g_cm3": 4.071, "optical_permittivity_zz": 3.771, "gap_ev": {"r2scan": 3.6, "hse06": 4.9, "dielectric_dependent_pbe0": 5.692, "dielectric_dependent_pbe0_with_vibrations": 5.536}, "cations": {"Ga": {"anions_around": 4.385, "median_bond_angstrom": 1.883}, "Ti": {"anions_around": 5.176, "median_bond_angstrom": 1.929}}, "largest_force_left_ev_angstrom": 0.052, "structure_from_learned_potential": {"lattice_angstrom": [[11.577, 0.0, 0.0], [0.0, 11.577, 0.0], [0.0, 0.0, 11.577]], "sites_fractional": [["O", 0.4045, 0.8634, 0.9181], ["O", 0.3913, 0.5385, 0.8827], ["O", 0.3913, 0.9378, 0.7061], ["O", 0.0467, 0.5928, 0.322], ["Ga", 0.1077, 0.096, 0.1015], ["O", 0.3914, 0.1503, 0.3909], ["O", 0.026, 0.6441, 0.8138], ["Ga", 0.9025, 0.1493, 0.6959], ["Ti", 0.1187, 0.0221, 0.8424], ["Ga", 0.3309, 0.0422, 0.2861], ["O", 0.2092, 0.0243, 0.9949], ["Ga", 0.6149, 0.8629, 0.3964], ["Ga", 0.2997, 0.7251, 0.1619], ["O", 0.6107, 0.9579, 0.9271], ["Ga", 0.4781, 0.4091, 0.8875], ["O", 0.3056, 0.8791, 0.1496], ["Ga", 0.0733, 0.0106, 0.3653], ["Ti", 0.8797, 0.3642, 0.1571], ["Ga", 0.3002, 0.8053, 0.7105], ["Ga", 0.0283, 0.7499, 0.2736], ["O", 0.439, 0.3309, 0.7514], ["O", 0.8288, 0.6199, 0.4448], ["O", 0.8199, 0.5473, 0.9115], ["O", 0.4286, 0.2881, 0.1989], ["Ga", 0.1434, 0.1285, 0.6271], ["Ti", 0.7958, 0.3889, 0.8394], ["O", 0.7342, 0.8625, 0.5019], ["O", 0.7169, 0.0176, 0.2091], ["O", 0.6016, 0.7008, 0.8925], ["O", 0.7538, 0.8382, 0.0474], ["O", 0.8774, 0.7869, 0.2675], ["Ga", 0.6903, 0.9908, 0.0591], ["O", 0.176, 0.0696, 0.2566], ["Ti", 0.9378, 0.5093, 0.4052], ["Ti", 0.2115, 0.3602, 0.0015], ["O", 0.144, 0.6999, 0.1632], ["Ti", 0.4263, 0.6885, 0.8938], ["Ti", 0.6671, 0.0158, 0.6031], ["O", 0.1552, 0.2527, 0.0944], ["O", 0.8523, 0.8311, 0.8449], ["O", 0.8088, 0.0421, 0.6296], ["O", 0.1358, 0.0167, 0.5153], ["O", 0.5828, 0.0105, 0.4479], ["O", 0.6244, 0.4393, 0.9299], ["O", 0.9478, 0.7215, 0.0433], ["Ga", 0.5727, 0.7516, 0.6488], ["Ti", 0.8882, 0.1775, 0.9672], ["O", 0.8522, 0.3381, 0.9859], ["O", 0.6133, 0.7748, 0.2673], ["O", 0.0333, 0.1319, 0.9417], ["O", 0.2265, 0.0927, 0.7585], ["O", 0.0502, 0.8819, 0.9092], ["Ti", 0.5721, 0.2639, 0.6652], ["Ga", 0.3573, 0.4246, 0.2497], ["O", 0.2575, 0.7674, 0.5485], ["O", 0.9143, 0.386, 0.311], ["Ti", 0.9261, 0.8695, 0.0061], ["O", 0.2644, 0.7068, 0.8392], ["O", 0.5665, 0.1077, 0.7208], ["O", 0.0066, 0.4703, 0.5306], ["O", 0.5962, 0.2313, 0.0696], ["Ga", 0.1735, 0.5777, 0.8204], ["Ga", 0.04, 0.3971, 0.6617], ["O", 0.009, 0.0394, 0.7323], ["Ga", 0.526, 0.644, 0.1997], ["O", 0.9648, 0.7865, 0.6058], ["O", 0.5141, 0.7723, 0.4962], ["O", 0.8232, 0.0375, 0.9827], ["O", 0.1452, 0.8642, 0.7129], ["O", 0.3795, 0.33, 0.9891], ["O", 0.6313, 0.2496, 0.317], ["O", 0.6208, 0.8921, 0.7189], ["O", 0.428, 0.0918, 0.9311], ["O", 0.377, 0.6801, 0.2998], ["Ga", 0.1086, 0.5417, 0.1787], ["Ga", 0.6794, 0.5825, 0.9726], ["Ga", 0.1107, 0.8549, 0.5508], ["Ti", 0.5945, 0.3398, 0.196], ["O", 0.9317, 0.0676, 0.3621], ["O", 0.443, 0.7105, 0.7238], ["Ga", 0.2795, 0.329, 0.7316], ["Ti", 0.3667, 0.776, 0.4311], ["O", 0.0905, 0.8474, 0.3834], ["Ga", 0.8696, 0.0583, 0.222], ["O", 0.6763, 0.3559, 0.7228], ["Ga", 0.6965, 0.8328, 0.8671], ["O", 0.8289, 0.2155, 0.8175], ["O", 0.2914, 0.4065, 0.3876], ["O", 0.4252, 0.6763, 0.0731], ["Ga", 0.755, 0.751, 0.1814], ["Ti", 0.5572, 0.1723, 0.4267], ["O", 0.6725, 0.6252, 0.1246], ["Ga", 0.3357, 0.2837, 0.4659], ["O", 0.5081, 0.4864, 0.233], ["O", 0.7148, 0.6822, 0.6506], ["O", 0.1848, 0.4633, 0.7045], ["O", 0.662, 0.1805, 0.5488], ["O", 0.4131, 0.0649, 0.1499], ["O", 0.9195, 0.4201, 0.7596], ["O", 0.126, 0.5049, 0.9565], ["Ti", 0.8186, 0.7352, 0.5494], ["O", 0.2464, 0.4728, 0.1473], ["O", 0.197, 0.301, 0.861], ["O", 0.9895, 0.9771, 0.1306], ["Ga", 0.9979, 0.7962, 0.7718], ["Ti", 0.4471, 0.1994, 0.0608], ["Ga", 0.9696, 0.5829, 0.96], ["O", 0.4881, 0.2926, 0.5242], ["O", 0.0201, 0.2383, 0.6312], ["O", 0.3616, 0.9128, 0.3733], ["Ti", 0.4866, 0.9934, 0.8125], ["O", 0.2489, 0.2524, 0.594], ["O", 0.7319, 0.4074, 0.1698], ["O", 0.901, 0.1998, 0.1408], ["O", 0.9733, 0.4921, 0.1101], ["Ti", 0.3486, 0.9634, 0.0275]]}, "structure_after_r2scan": {"lattice_angstrom": [[11.506, -0.011, 0.132], [-0.011, 11.606, -0.323], [0.132, -0.323, 11.602]], "sites_fractional": [["O", 0.4094, 0.8609, 0.9181], ["O", 0.3837, 0.5371, 0.8769], ["O", 0.3877, 0.9336, 0.7115], ["O", 0.0573, 0.5959, 0.3122], ["Ga", 0.1098, 0.0941, 0.1057], ["O", 0.3973, 0.1436, 0.3827], ["O", 0.0289, 0.6403, 0.8235], ["Ga", 0.9055, 0.145, 0.6952], ["Ti", 0.1159, 0.0161, 0.8399], ["Ga", 0.3306, 0.0266, 0.2795], ["O", 0.2071, 0.0123, 0.9954], ["Ga", 0.6172, 0.8523, 0.3973], ["Ga", 0.2995, 0.7375, 0.1627], ["O", 0.609, 0.9658, 0.9288], ["Ga", 0.4746, 0.4108, 0.8869], ["O", 0.3201, 0.8911, 0.1582], ["Ga", 0.0683, 0.009, 0.369], ["Ti", 0.8761, 0.3742, 0.1534], ["Ga", 0.2973, 0.7996, 0.7107], ["Ga", 0.021, 0.7484, 0.2727], ["O", 0.4407, 0.326, 0.751], ["O", 0.843, 0.6121, 0.4445], ["O", 0.8178, 0.5455, 0.9033], ["O", 0.4273, 0.2952, 0.2032], ["Ga", 0.1529, 0.1297, 0.626], ["Ti", 0.7977, 0.3832, 0.8371], ["O", 0.7353, 0.8553, 0.5022], ["O", 0.7126, 0.0368, 0.213], ["O", 0.5981, 0.701, 0.8846], ["O", 0.7433, 0.8462, 0.0496], ["O", 0.8689, 0.7835, 0.2736], ["Ga", 0.6856, 0.9998, 0.064], ["O", 0.1741, 0.0652, 0.2601], ["Ti", 0.9593, 0.5079, 0.4015], ["Ti", 0.2175, 0.3569, 0.0085], ["O", 0.1427, 0.712, 0.1545], ["Ti", 0.4237, 0.6896, 0.8919], ["Ti", 0.6702, 0.0121, 0.5979], ["O", 0.1683, 0.2466, 0.0981], ["O", 0.8477, 0.8257, 0.8459], ["O", 0.8132, 0.039, 0.6219], ["O", 0.1285, 0.0126, 0.5196], ["O", 0.5848, 0.0021, 0.4472], ["O", 0.6218, 0.438, 0.9257], ["O", 0.9277, 0.7284, 0.0503], ["Ga", 0.5699, 0.7482, 0.6454], ["Ti", 0.8889, 0.1775, 0.9677], ["O", 0.8565, 0.3408, 0.9849], ["O", 0.613, 0.7737, 0.261], ["O", 0.0365, 0.1322, 0.9495], ["O", 0.2214, 0.0929, 0.7587], ["O", 0.0433, 0.879, 0.9131], ["Ti", 0.5752, 0.258, 0.662], ["Ga", 0.3542, 0.4341, 0.2578], ["O", 0.2516, 0.7644, 0.5484], ["O", 0.9266, 0.3883, 0.3032], ["Ti", 0.9176, 0.8787, 0.0078], ["O", 0.2626, 0.7089, 0.8415], ["O", 0.5678, 0.1049, 0.7172], ["O", 0.0275, 0.4641, 0.5242], ["O", 0.5993, 0.2341, 0.074], ["Ga", 0.1779, 0.5739, 0.8333], ["Ga", 0.0443, 0.3939, 0.6553], ["O", 0.9991, 0.0337, 0.7457], ["Ga", 0.5251, 0.6459, 0.193], ["O", 0.9651, 0.7795, 0.6107], ["O", 0.5124, 0.7686, 0.4948], ["O", 0.8229, 0.0369, 0.9841], ["O", 0.1426, 0.8632, 0.7179], ["O", 0.384, 0.3328, 0.9925], ["O", 0.6303, 0.2565, 0.321], ["O", 0.6196, 0.8902, 0.7184], ["O", 0.4236, 0.092, 0.9311], ["O", 0.3703, 0.684, 0.2948], ["Ga", 0.1111, 0.5522, 0.1544], ["Ga", 0.6744, 0.5847, 0.959], ["Ga", 0.1071, 0.8532, 0.5529], ["Ti", 0.5937, 0.3444, 0.2044], ["O", 0.9307, 0.0776, 0.3651], ["O", 0.4391, 0.706, 0.7199], ["Ga", 0.2816, 0.3302, 0.7326], ["Ti", 0.364, 0.7759, 0.4325], ["O", 0.0813, 0.8472, 0.3858], ["Ga", 0.8664, 0.0755, 0.2269], ["O", 0.6817, 0.3502, 0.7194], ["Ga", 0.6916, 0.8359, 0.8676], ["O", 0.8273, 0.2104, 0.8198], ["O", 0.2999, 0.4081, 0.3988], ["O", 0.4233, 0.6791, 0.0692], ["Ga", 0.7608, 0.7477, 0.1692], ["Ti", 0.5618, 0.1638, 0.4208], ["O", 0.6707, 0.6254, 0.1117], ["Ga", 0.3423, 0.2799, 0.461], ["O", 0.5063, 0.4939, 0.2348], ["O", 0.7113, 0.6767, 0.6433], ["O", 0.1856, 0.4601, 0.711], ["O", 0.6662, 0.1729, 0.5444], ["O", 0.4168, 0.0718, 0.1469], ["O", 0.9201, 0.4121, 0.7528], ["O", 0.1317, 0.5107, 0.9723], ["Ti", 0.8201, 0.7302, 0.5485], ["O", 0.2475, 0.4717, 0.1523], ["O", 0.2012, 0.3036, 0.8644], ["O", 0.9832, 0.9848, 0.1324], ["Ga", 0.9962, 0.7877, 0.7756], ["Ti", 0.4482, 0.2046, 0.065], ["Ga", 0.9597, 0.5896, 0.964], ["O", 0.4925, 0.284, 0.5237], ["O", 0.0252, 0.2315, 0.6332], ["O", 0.3546, 0.9129, 0.3842], ["Ti", 0.49, 0.9945, 0.8089], ["O", 0.2554, 0.25, 0.5918], ["O", 0.7296, 0.4172, 0.1788], ["O", 0.8941, 0.2081, 0.1399], ["O", 0.9623, 0.5068, 0.1085], ["Ti", 0.3522, 0.9679, 0.0238]]}, "run_times": ["r²SCAN and HSE06 on the channel's crystal in our DFT code (4 atoms): 11 s on 16 vCPUs (Intel Xeon).", "melt, quench and vibrations of the glass with PET-MAD, 6 runs (116 atoms): 2,229 to 3,043 s each on 4 vCPUs (AMD EPYC).", "r²SCAN relaxation of the glass in our DFT code, 6 runs (116 atoms): 221 to 448 s each on 16 vCPUs (AMD EPYC).", "levels of the glass in our DFT code, once with HSE06 and twice with dielectric-dependent PBE0, 6 runs (116 atoms): 527 to 951 s each on 16 vCPUs (AMD EPYC, Intel Xeon).", "melt and quench of the insulator on the channel with PET-MAD, 10 runs (293 atoms): 1,078 to 2,551 s each on 16 vCPUs (AMD EPYC, Intel Xeon).", "r²SCAN relaxation of the stack in our DFT code, 10 runs (383 atoms): 368 to 882 s each on 16 vCPUs (AMD EPYC, Intel Xeon)."]}